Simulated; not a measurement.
{"formula": "SrRhSi", "space_group": "P4/nmm", "property": "orbital make-up of the electronic states", "method": {"name": "r²SCAN+rVV10, with Löwdin's projections of the states", "program": "our DFT code", "known_error": "In our tests on 61 crystals, our DFT code and VASP agreed within 0.05 eV on a centre and 1 point on a share nine times in ten, but another choice of orbitals often changes a share by 10 to 60% of itself, and typically moves a centre by 0.1 eV, or by 0.3 for an early metal's d and 0.7 for a metal's p."}, "notes": ["Our DFT code projects the states on free atoms' orbitals, made orthogonal by Löwdin's method, and our own script averages over energy, so counts and shares are approximate.", "A shell's centre is the mean energy of the middle 80% of its filled states, over all its element's atoms, and its marks are the means around their 10% and 90% points. Its count includes its share of the bonds, so a formally empty shell has one too.", "Energies are from the Fermi level, and states are counted down to −12 eV, or −17 for Si 3p. A shell may have gaps between its marks, so its centre is a mean and needn't be a level. Weight in a distant band can pull a mark far out, and the centre too.", "Densities of states are of both spins, and are converged to about 5%, except beside narrow peaks and in dips. Those at the Fermi level are averaged over about 0.1 eV, so beside a steep edge they take in its tail.", "The rest of the states lies in shells that aren't named, such as most elements' outer s, or in no orbital, as between the atoms. Most metals' empty p shells aren't projected on, so their neighbours' counts and shares take in part of that weight.", "The empty d shell of Sr is projected on for the shares, and not for the counts.", "The d shell of Sr is wide enough to take in part of the neighbours' states, so its weight at the Fermi level can be too high."], "structure": {"origin_choice": 2, "cell": {"a": 4.066, "c": 8.811}, "sites": [["Sr", "2c", 0.25, 0.25, 0.307], ["Rh", "2a", 0.75, 0.25, 0], ["Si", "2c", 0.25, 0.25, 0.8616]], "relaxed_in": "r²SCAN+rVV10", "starting_structure": "a calculated one from the Open Quantum Materials Database"}, "values": {"filled_shells": {"Rh 4d": {"electrons_per_atom": 8.5, "centre_eV": -3.29, "lower_mark_eV": -5.5, "upper_mark_eV": -1.6}, "Si 3p": {"electrons_per_atom": 3.1, "centre_eV": -3.12, "lower_mark_eV": -5.2, "upper_mark_eV": -0.7}}, "states_at_the_fermi_level_per_eV_per_atom": 0.43, "mean_states_per_eV_per_atom_in_ranges_from_the_fermi_level": {"−1.5 to 0 eV": 0.47, "−0.3 to 0 eV": 0.68, "0 to 0.3 eV": 0.35, "0 to 1.5 eV": 0.58}, "shares_at_the_fermi_level_percent": {"Sr 4d": 46, "Si 3p": 20, "Rh 4d": 18, "the rest": 17}, "states_at_the_fermi_level_per_eV_per_atom_of_its_element": {"Sr 4d": 0.59, "Rh 4d": 0.23, "Si 3p": 0.25}}, "ground_state": {"method": "r²SCAN+rVV10", "program": "our DFT code", "energy_above_hull_meV_per_atom": 0, "magnetic_order": "none"}, "notes_on_the_results": {"notes": ["Within 1.5 eV of the Fermi level the density of states, per eV and atom and averaged over about 0.1 eV, is highest (0.91) at +0.90 eV. Within 1.5 eV of the Fermi level it is lowest (0.22) at −0.70 eV."]}, "run_times": {"this_property": ["Our DFT code, r²SCAN+rVV10 single point with density of states, 2 runs (6 atoms, 324 k-points, 2,048-point k-mesh for the density of states): 9 to 22 s each on 16 vCPUs (AMD EPYC).", "Of these, the runs added for the analysis of the shells (methods run: r²SCAN+rVV10) used 2.4 vCPU-minutes.", "Of these, the runs added for the analysis of the Fermi level (methods run: r²SCAN+rVV10) used 5.9 vCPU-minutes.", "A calculation may also rest on runs that weren't added for it."]}}